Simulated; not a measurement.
{"series": "Cl atoms in place of O in amorphous InGaZnO₄", "what_changes": "its density, by the room that its melt was given", "about": "These values are gathered from the members' own records, and the series may have further members that aren't given here. A pair of members is compared in the methods that have both. The methods disagree on it if two put it in opposite orders, each by more than any stated margin, and it's otherwise too close to tell if one is within that margin. Signs are counted likewise. A percentage is null where the mean size is within the margin. Agreement between methods doesn't show that they're right.", "quantities": [{"quantity": "the mean over sites of the barrier of the lowest hop found at charge +1 (Cl moves to another place), in eV", "methods_and_checks": ["Plane-wave PAW DFT in our DFT code, in periodic amorphous cells of about 72 metal atoms that a learned potential quenched and r²SCAN relaxed. r²SCAN found the structures, and the hybrids are single points there. DD-PBE0 has 1/ε∞ of exact exchange, and HISS is a double range-separated hybrid. Each site is an O that was chosen at random, apart from its cell's others. \"HSE06, relaxed\" is no single point, but has each structure converged again in HSE06. At each charge DFT relaxed starting structures about the site. Where a first round of those gave a form of the wanted sort, with an even number of electrons, a learned potential proposed more. The lowest form of that sort was taken, which needn't be the lowest in the cell. Where hops were searched, it then settled, step by step, into any lower minimum that it reaches with its charge kept, either over less than 0.2 eV or, if that minimum is no hop away, by a way no higher than its lowest hop. The film wasn't annealed about it. At +1 it's the ion Cl⁻ at the chosen O's site, or within 2.5 Å of it. At −1, r²SCAN searched for a form that traps two further electrons on metals, of which one lies within 4.2 Å of that site or of the ion. Where there is none, or the level (+1/−1) lies over the conduction edge, it's a shallow donor as far as this search shows, and any such trap is at most metastable. Its starts had the ion at or beside its site, so that form and level are for an ion that has had no time to diffuse away. Parting into a neutral vacancy and a distant ion is often lower, and is estimated apart, where both were calculated. That adds the vacancy's formation energy to that of the added ion that is its cell's lowest in r²SCAN, with no interaction or barrier. Charge 0 wasn't searched, since all three traps of one electron that we tested gave it to the band in a larger cell. A hop moves the defect by over 1.5 Å, or changes which anions are bonded to each other. It keeps its charge all the way, and in r²SCAN has a barrier back of at least 0.15 eV. Ways on which the charge leaves for a band weren't aimed at, and don't count. A move of under 2.5 Å counts only if the ion both loses a metal and gains one. Changing places with an O was hardly searched. A hop may only cross the void that it's in, and leaving that can take several times as much, so the lowest doesn't show how mobile it is. Its hops were aimed at places between the film's atoms. Most leave its own site vacant, though an O may move in. Those by way of a second vacancy, which may be far lower, weren't searched. A hop's barrier is r²SCAN's highest saddle over the start, with no zero-point energy or correction for images. Where it has several, those within 0.1 eV of that one were tested too, and some lower ones, as where its prefactor is large. Its rate adds the waiting time over any of them that lengthens the wait by a quarter or more in some method. An untested one may still be the slowest. A rate is along that one way, and counts no time in any minimum but the start. A hop's end may fall further. A single hop may be undone, so these aren't the activation energies of diffusion. A hop is a site's lowest of its sort in r²SCAN, even where the defect would sooner ionise. A site has no value where none of that sort was converged, and may have none where its search suggests a lower one, so those that have one needn't be typical. Nor has it one in a method in which the hop is shallow, with a filled level at its start or a counted saddle over the conduction edge or within 0.3 eV of it. Of a site's hops that end with the same sort of bonds among anions, only the lowest counts, and none does where a lower way was left unjoined. Two sites that lead to one form and hop count once. The methods share their sites, so they can agree on a difference that is only the sites' scatter. At 14 sites of seven such defects in two compositions, r²SCAN's search was repeated with about twice the starts and paths. Two, of F and Cl in an O's place, found lower starts and hadn't ended. Of the others' 14 lowest barriers, eight stayed within 0.05 eV, and six fell, by 3 to 23%, so a lower hop is often missed. Converged again in cells four times as large, in r²SCAN at the lower cutoff, 13 barriers moved by 0.06 eV (root mean square; 4% of their mean), and one of them by about 20%. Another, which moves 26 atoms, didn't converge there. At the same structures, 94 r²SCAN barriers, none of them O₂'s, differed in VASP by 0.05 eV (root mean square; 4% of their mean), and the oxide ion's by 9%. Against the RPA at the same structures, 131 barriers of F, Cl, N₂ and the oxide ion differed by 8% in r²SCAN, 4% in HSE06, 5% in DD-PBE0 and 14% in HISS (root mean squares, over their mean of 1.3 eV). These defects' prefactors weren't tested, and nor was the harmonic approximation. We know of no measured barrier or rate that is surely this defect's, so these values are unchecked."], "members": [{"member": "5.84 g/cm³, cooled at 10 K/ps", "note": "Over 12 of 16 sites, with a standard error of about 0.23. Those that have it needn't be typical.", "r²SCAN": 1.93, "HSE06": 1.99, "DD-PBE0": 2.01, "HISS": 2.12, "HSE06, relaxed": 2.0}, {"member": "5.53 g/cm³, cooled at 10 K/ps", "note": "Over 6 of 8 sites, with a standard error of about 0.19. Those that have it needn't be typical.", "r²SCAN": 0.92, "HSE06": 0.96, "DD-PBE0": 0.99, "HISS": 1.08, "HSE06, relaxed": 0.96}, {"member": "5.24 g/cm³, cooled at 10 K/ps", "note": "Over 4 of 8 sites, with a standard error of about 0.41. Those that have it needn't be typical.", "r²SCAN": 1.31, "HSE06": 1.39, "DD-PBE0": 1.44, "HISS": 1.58, "HSE06, relaxed": 1.39}, {"member": "4.75 g/cm³, cooled at 10 K/ps", "note": "Over 7 of 8 sites, with a standard error of about 0.22.", "r²SCAN": 0.65, "HSE06": 0.65, "DD-PBE0": 0.73, "HISS": 0.77, "HSE06, relaxed": 0.65}], "agreement": {"margin": 0.58, "all methods": {"on_each_member's_sign": {"agree": 4, "disagree": 0}, "on_each_pair's_order": {"agree": 3, "disagree": 0, "too_close_to_tell": 3}}, "HSE06 against r²SCAN": {"on_each_member's_sign": {"agree": 4, "disagree": 0}, "on_each_pair's_order": {"agree": 4, "disagree": 0, "too_close_to_tell": 2}, "mean_difference": 0.045, "mean_absolute_difference_as_percent_of_the_mean_size": 3.7, "mean_absolute_difference_in_changes_between_members_as_percent_of_their_mean_size": 6.1}, "DD-PBE0 against r²SCAN": {"on_each_member's_sign": {"agree": 4, "disagree": 0}, "on_each_pair's_order": {"agree": 3, "disagree": 0, "too_close_to_tell": 3}, "mean_difference": 0.09, "mean_absolute_difference_as_percent_of_the_mean_size": 7.5, "mean_absolute_difference_in_changes_between_members_as_percent_of_their_mean_size": 4.3}, "HISS against r²SCAN": {"on_each_member's_sign": {"agree": 4, "disagree": 0}, "on_each_pair's_order": {"agree": 3, "disagree": 0, "too_close_to_tell": 3}, "mean_difference": 0.185, "mean_absolute_difference_as_percent_of_the_mean_size": 15.4, "mean_absolute_difference_in_changes_between_members_as_percent_of_their_mean_size": 11.3}, "HSE06, relaxed against r²SCAN": {"on_each_member's_sign": {"agree": 4, "disagree": 0}, "on_each_pair's_order": {"agree": 4, "disagree": 0, "too_close_to_tell": 2}, "mean_difference": 0.0475, "mean_absolute_difference_as_percent_of_the_mean_size": 4.0, "mean_absolute_difference_in_changes_between_members_as_percent_of_their_mean_size": 6.4}}}, {"quantity": "the mean over sites of log10 of the rate per second of the lowest hop found at charge +1 (Cl moves to another place), at 400 °C", "methods_and_checks": ["Plane-wave PAW DFT in our DFT code, in periodic amorphous cells of about 72 metal atoms that a learned potential quenched and r²SCAN relaxed. r²SCAN found the structures, and the hybrids are single points there. DD-PBE0 has 1/ε∞ of exact exchange, and HISS is a double range-separated hybrid. Each site is an O that was chosen at random, apart from its cell's others. \"HSE06, relaxed\" is no single point, but has each structure converged again in HSE06. At each charge DFT relaxed starting structures about the site. Where a first round of those gave a form of the wanted sort, with an even number of electrons, a learned potential proposed more. The lowest form of that sort was taken, which needn't be the lowest in the cell. Where hops were searched, it then settled, step by step, into any lower minimum that it reaches with its charge kept, either over less than 0.2 eV or, if that minimum is no hop away, by a way no higher than its lowest hop. The film wasn't annealed about it. At +1 it's the ion Cl⁻ at the chosen O's site, or within 2.5 Å of it. At −1, r²SCAN searched for a form that traps two further electrons on metals, of which one lies within 4.2 Å of that site or of the ion. Where there is none, or the level (+1/−1) lies over the conduction edge, it's a shallow donor as far as this search shows, and any such trap is at most metastable. Its starts had the ion at or beside its site, so that form and level are for an ion that has had no time to diffuse away. Parting into a neutral vacancy and a distant ion is often lower, and is estimated apart, where both were calculated. That adds the vacancy's formation energy to that of the added ion that is its cell's lowest in r²SCAN, with no interaction or barrier. Charge 0 wasn't searched, since all three traps of one electron that we tested gave it to the band in a larger cell. A hop moves the defect by over 1.5 Å, or changes which anions are bonded to each other. It keeps its charge all the way, and in r²SCAN has a barrier back of at least 0.15 eV. Ways on which the charge leaves for a band weren't aimed at, and don't count. A move of under 2.5 Å counts only if the ion both loses a metal and gains one. Changing places with an O was hardly searched. A hop may only cross the void that it's in, and leaving that can take several times as much, so the lowest doesn't show how mobile it is. Its hops were aimed at places between the film's atoms. Most leave its own site vacant, though an O may move in. Those by way of a second vacancy, which may be far lower, weren't searched. A hop's barrier is r²SCAN's highest saddle over the start, with no zero-point energy or correction for images. Where it has several, those within 0.1 eV of that one were tested too, and some lower ones, as where its prefactor is large. Its rate adds the waiting time over any of them that lengthens the wait by a quarter or more in some method. An untested one may still be the slowest. A rate is along that one way, and counts no time in any minimum but the start. A hop's end may fall further. A single hop may be undone, so these aren't the activation energies of diffusion. A hop is a site's lowest of its sort in r²SCAN, even where the defect would sooner ionise. A site has no value where none of that sort was converged, and may have none where its search suggests a lower one, so those that have one needn't be typical. Nor has it one in a method in which the hop is shallow, with a filled level at its start or a counted saddle over the conduction edge or within 0.3 eV of it. Of a site's hops that end with the same sort of bonds among anions, only the lowest counts, and none does where a lower way was left unjoined. Rates are from harmonic transition-state theory with quantum modes and no thermal expansion, times Skodje and Truhlar's tunnelling factor for a parabolic barrier. A prefactor is one saddle's rate divided by exp(−barrier/kT), so it includes the zero-point energy, which the barrier leaves out. Every method's rate has r²SCAN's prefactor, in which any other mode within 15 cm⁻¹ of zero counts as 15. Two sites that lead to one form and hop count once. The methods share their sites, so they can agree on a difference that is only the sites' scatter. At 14 sites of seven such defects in two compositions, r²SCAN's search was repeated with about twice the starts and paths. Two, of F and Cl in an O's place, found lower starts and hadn't ended. Of the others' 14 lowest barriers, eight stayed within 0.05 eV, and six fell, by 3 to 23%, so a lower hop is often missed. Converged again in cells four times as large, in r²SCAN at the lower cutoff, 13 barriers moved by 0.06 eV (root mean square; 4% of their mean), and one of them by about 20%. Another, which moves 26 atoms, didn't converge there. At the same structures, 94 r²SCAN barriers, none of them O₂'s, differed in VASP by 0.05 eV (root mean square; 4% of their mean), and the oxide ion's by 9%. Against the RPA at the same structures, 131 barriers of F, Cl, N₂ and the oxide ion differed by 8% in r²SCAN, 4% in HSE06, 5% in DD-PBE0 and 14% in HISS (root mean squares, over their mean of 1.3 eV). These defects' prefactors weren't tested, and nor was the harmonic approximation. We know of no measured barrier or rate that is surely this defect's, so these values are unchecked."], "members": [{"member": "5.84 g/cm³, cooled at 10 K/ps", "note": "Over 11 of 16 sites, with a standard error of about 1.59. Those that have it needn't be typical.", "r²SCAN": -0.4, "HSE06": -0.8, "DD-PBE0": -1.0, "HISS": -1.8, "HSE06, relaxed": -0.8}, {"member": "5.53 g/cm³, cooled at 10 K/ps", "note": "Over 6 of 8 sites, with a standard error of about 1.41. Those that have it needn't be typical.", "r²SCAN": 6.2, "HSE06": 5.9, "DD-PBE0": 5.7, "HISS": 5.0, "HSE06, relaxed": 5.9}, {"member": "5.24 g/cm³, cooled at 10 K/ps", "note": "Over 4 of 8 sites, with a standard error of about 3.30. Those that have it needn't be typical.", "r²SCAN": 3.0, "HSE06": 2.4, "DD-PBE0": 2.0, "HISS": 0.9, "HSE06, relaxed": 2.4}, {"member": "4.75 g/cm³, cooled at 10 K/ps", "note": "Over 7 of 8 sites, with a standard error of about 1.40. At 1 of the 8 sites the hop is too fast for the theory in some method, and the mean takes its formula's rate all the same, up to kT/h.", "r²SCAN": 8.5, "HSE06": 8.4, "DD-PBE0": 7.8, "HISS": 7.5, "HSE06, relaxed": 8.3}], "agreement": {"margin": 4.67, "all methods": {"on_each_member's_sign": {"agree": 2, "disagree": 0, "too_close_to_tell": 2}, "on_each_pair's_order": {"agree": 3, "disagree": 0, "too_close_to_tell": 3}}, "HSE06 against r²SCAN": {"on_each_member's_sign": {"agree": 2, "disagree": 0, "too_close_to_tell": 2}, "on_each_pair's_order": {"agree": 3, "disagree": 0, "too_close_to_tell": 3}, "mean_difference": -0.35, "mean_absolute_difference_as_percent_of_the_mean_size": null, "mean_absolute_difference_in_changes_between_members_as_percent_of_their_mean_size": 5.4}, "DD-PBE0 against r²SCAN": {"on_each_member's_sign": {"agree": 2, "disagree": 0, "too_close_to_tell": 2}, "on_each_pair's_order": {"agree": 3, "disagree": 0, "too_close_to_tell": 3}, "mean_difference": -0.7, "mean_absolute_difference_as_percent_of_the_mean_size": null, "mean_absolute_difference_in_changes_between_members_as_percent_of_their_mean_size": 5.4}, "HISS against r²SCAN": {"on_each_member's_sign": {"agree": 2, "disagree": 0, "too_close_to_tell": 2}, "on_each_pair's_order": {"agree": 3, "disagree": 0, "too_close_to_tell": 3}, "mean_difference": -1.43, "mean_absolute_difference_as_percent_of_the_mean_size": null, "mean_absolute_difference_in_changes_between_members_as_percent_of_their_mean_size": 11.7}, "HSE06, relaxed against r²SCAN": {"on_each_member's_sign": {"agree": 2, "disagree": 0, "too_close_to_tell": 2}, "on_each_pair's_order": {"agree": 3, "disagree": 0, "too_close_to_tell": 3}, "mean_difference": -0.375, "mean_absolute_difference_as_percent_of_the_mean_size": null, "mean_absolute_difference_in_changes_between_members_as_percent_of_their_mean_size": 4.3}}}, {"quantity": "the mean over sites of the level (+1/−1) from the conduction edge, in eV", "methods_and_checks": ["Plane-wave PAW DFT in our DFT code, in periodic amorphous cells of about 72 metal atoms that a learned potential quenched and r²SCAN relaxed. r²SCAN found the structures, and the hybrids are single points there. DD-PBE0 has 1/ε∞ of exact exchange, and HISS is a double range-separated hybrid. Each site is an O that was chosen at random, apart from its cell's others. \"HSE06, relaxed\" is no single point, but has each structure converged again in HSE06. At each charge DFT relaxed starting structures about the site. Where a first round of those gave a form of the wanted sort, with an even number of electrons, a learned potential proposed more. The lowest form of that sort was taken, which needn't be the lowest in the cell. Where hops were searched, it then settled, step by step, into any lower minimum that it reaches with its charge kept, either over less than 0.2 eV or, if that minimum is no hop away, by a way no higher than its lowest hop. The film wasn't annealed about it. At +1 it's the ion Cl⁻ at the chosen O's site, or within 2.5 Å of it. At −1, r²SCAN searched for a form that traps two further electrons on metals, of which one lies within 4.2 Å of that site or of the ion. Where there is none, or the level (+1/−1) lies over the conduction edge, it's a shallow donor as far as this search shows, and any such trap is at most metastable. Its starts had the ion at or beside its site, so that form and level are for an ion that has had no time to diffuse away. Parting into a neutral vacancy and a distant ion is often lower, and is estimated apart, where both were calculated. That adds the vacancy's formation energy to that of the added ion that is its cell's lowest in r²SCAN, with no interaction or barrier. Charge 0 wasn't searched, since all three traps of one electron that we tested gave it to the band in a larger cell. A formation energy has the Fermi level at the same method's conduction edge, counts Cl from ½Cl₂ and O from ½O₂ at rest, and has Kumagai and Oba's correction for a charge's images. A level (q/q′) is the Fermi level at which those charges' lowest forms tie. Unless they say otherwise, levels are counted from the same method's conduction edge in the perfect cell, with its atoms at rest, so a positive one is in the band. The valence edge is that cell's highest filled level, and a level under it means that the holes would rather be in the band. Two charges' forms may lie at different places, and what is calculated from both then includes the energy of that move. A site that has no such form, as one that traps nothing, has no value. Two sites that lead to one form count once. The methods share their sites, so they can agree on a difference that is only the sites' scatter. At 30 sites of ten such defects in three compositions, r²SCAN's search was repeated with up to twice the starts and other random shakes. Of their 55 forms, 51 kept their energy within 0.05 eV. The other four differed by 0.3 to 0.5 eV (20 to 35% of r²SCAN's mean gap), two each way, so a search can miss a lower form. The two that fell were among the five traps beside F or Cl, so the level (+1/−1) may well be too high, there by 0.15 eV. In cells four times as large, relaxed again in r²SCAN at the lower cutoff and with no new search, 55 formation energies moved by 0.13 eV, and 39 levels by 0.12 (root mean squares; both about 9% of that gap). Those of charged added O, of two holes and of two trapped electrons moved by up to 0.5. At the same structures, 16 r²SCAN levels differed in VASP by 0.04 eV, and 47 formation energies by 0.08 (root mean squares; 3 and 6% of that gap). At 15 sites this defect's formation energy at +1 was higher there, by 0.13 eV (9%) on average, for a reason that we haven't traced. From each method's conduction edge, 27 two-electron levels of added O, and of N, F or Cl in an O's place, lay on average 0.60 eV higher in r²SCAN than in the RPA with G₀W₀'s edge, and 0.42 higher in HSE06 (20 and 14% of G₀W₀'s gap). DD-PBE0's and HISS's differed from the RPA's by 2 and 4% of it (root mean squares). No energy or level of this defect in an amorphous film was compared with a measurement, so those and their trends with composition are unchecked. In crystals, the enthalpies of making ZnCl₂, GaCl₃ and InCl₃ from their metals' oxides and Cl₂, with O₂ given off, were compared with measured ones, at 298 K and with r²SCAN's harmonic modes. HSE06's were 0.06 eV off for each Cl (a root mean square; 25% of these small enthalpies), within our bar of 0.2 eV, r²SCAN's 28%, DD-PBE0's 24% and HISS's 9%. HSE06's changes between metals were off by 12% of the measured changes, within our bar of 50%. None has dispersion, which would lower these open crystals, so errors may cancel there. HSE06's gap of amorphous InGaZnO₄ is 21% under measured ones, and DD-PBE0's and HISS's are 8 to 9% over."], "members": [{"member": "5.84 g/cm³, cooled at 10 K/ps", "note": "Over 13 of 16 sites, with a standard error of about 0.12. At 7 of the 13 the trap is shallow in r²SCAN, and a larger cell may not hold it. Hops were searched at 16 sites, which lets a form settle lower.", "r²SCAN": 0.92, "HSE06": 0.75, "DD-PBE0": 0.37, "HISS": 0.5, "HSE06, relaxed": 0.71}, {"member": "5.53 g/cm³, cooled at 10 K/ps", "note": "Over 7 of 8 sites, with a standard error of about 0.04. At 4 of the 7 the trap is shallow in r²SCAN, and a larger cell may not hold it. Hops were searched at 8 sites, which lets a form settle lower.", "r²SCAN": 0.59, "HSE06": 0.38, "DD-PBE0": -0.05, "HISS": 0.14, "HSE06, relaxed": 0.34}, {"member": "5.24 g/cm³, cooled at 10 K/ps", "note": "Over 8 of 8 sites, with a standard error of about 0.08. At 5 of the 8 the trap is shallow in r²SCAN, and a larger cell may not hold it. Hops were searched at 8 sites, which lets a form settle lower.", "r²SCAN": 0.71, "HSE06": 0.53, "DD-PBE0": 0.06, "HISS": 0.31}, {"member": "4.75 g/cm³, cooled at 10 K/ps", "note": "Over 8 of 8 sites, with a standard error of about 0.07. At 3 of the 8 the trap is shallow in r²SCAN, and a larger cell may not hold it. Hops were searched at 7 sites, which lets a form settle lower.", "r²SCAN": 0.3, "HSE06": 0.07, "HSE06, relaxed": 0.04}]}, {"quantity": "the mean over sites of the formation energy at charge +1, in eV"}, {"quantity": "the mean over sites of the formation energy at charge −1, in eV"}, {"quantity": "the mean over sites of the Fermi level at which the ion at charge +1 would take two electrons and part into a neutral vacancy and a distant ion, from the conduction edge, in eV", "methods_and_checks": ["Plane-wave PAW DFT in our DFT code, in periodic amorphous cells of about 72 metal atoms that a learned potential quenched and r²SCAN relaxed. r²SCAN found the structures, and the hybrids are single points there. DD-PBE0 has 1/ε∞ of exact exchange, and HISS is a double range-separated hybrid. Each site is an O that was chosen at random, apart from its cell's others. \"HSE06, relaxed\" is no single point, but has each structure converged again in HSE06. At each charge DFT relaxed starting structures about the site. Where a first round of those gave a form of the wanted sort, with an even number of electrons, a learned potential proposed more. The lowest form of that sort was taken, which needn't be the lowest in the cell. Where hops were searched, it then settled, step by step, into any lower minimum that it reaches with its charge kept, either over less than 0.2 eV or, if that minimum is no hop away, by a way no higher than its lowest hop. The film wasn't annealed about it. At +1 it's the ion Cl⁻ at the chosen O's site, or within 2.5 Å of it. At −1, r²SCAN searched for a form that traps two further electrons on metals, of which one lies within 4.2 Å of that site or of the ion. Where there is none, or the level (+1/−1) lies over the conduction edge, it's a shallow donor as far as this search shows, and any such trap is at most metastable. Its starts had the ion at or beside its site, so that form and level are for an ion that has had no time to diffuse away. Parting into a neutral vacancy and a distant ion is often lower, and is estimated apart, where both were calculated. That adds the vacancy's formation energy to that of the added ion that is its cell's lowest in r²SCAN, with no interaction or barrier. Charge 0 wasn't searched, since all three traps of one electron that we tested gave it to the band in a larger cell. A formation energy has the Fermi level at the same method's conduction edge, counts Cl from ½Cl₂ and O from ½O₂ at rest, and has Kumagai and Oba's correction for a charge's images. A level (q/q′) is the Fermi level at which those charges' lowest forms tie. Unless they say otherwise, levels are counted from the same method's conduction edge in the perfect cell, with its atoms at rest, so a positive one is in the band. The valence edge is that cell's highest filled level, and a level under it means that the holes would rather be in the band. Two charges' forms may lie at different places, and what is calculated from both then includes the energy of that move. A site that has no such form, as one that traps nothing, has no value. Two sites that lead to one form count once. The methods share their sites, so they can agree on a difference that is only the sites' scatter. At 30 sites of ten such defects in three compositions, r²SCAN's search was repeated with up to twice the starts and other random shakes. Of their 55 forms, 51 kept their energy within 0.05 eV. The other four differed by 0.3 to 0.5 eV (20 to 35% of r²SCAN's mean gap), two each way, so a search can miss a lower form. The two that fell were among the five traps beside F or Cl, so the level (+1/−1) may well be too high, there by 0.15 eV. In cells four times as large, relaxed again in r²SCAN at the lower cutoff and with no new search, 55 formation energies moved by 0.13 eV, and 39 levels by 0.12 (root mean squares; both about 9% of that gap). Those of charged added O, of two holes and of two trapped electrons moved by up to 0.5. At the same structures, 16 r²SCAN levels differed in VASP by 0.04 eV, and 47 formation energies by 0.08 (root mean squares; 3 and 6% of that gap). At 15 sites this defect's formation energy at +1 was higher there, by 0.13 eV (9%) on average, for a reason that we haven't traced. From each method's conduction edge, 27 two-electron levels of added O, and of N, F or Cl in an O's place, lay on average 0.60 eV higher in r²SCAN than in the RPA with G₀W₀'s edge, and 0.42 higher in HSE06 (20 and 14% of G₀W₀'s gap). DD-PBE0's and HISS's differed from the RPA's by 2 and 4% of it (root mean squares). No energy or level of this defect in an amorphous film was compared with a measurement, so those and their trends with composition are unchecked. In crystals, the enthalpies of making ZnCl₂, GaCl₃ and InCl₃ from their metals' oxides and Cl₂, with O₂ given off, were compared with measured ones, at 298 K and with r²SCAN's harmonic modes. HSE06's were 0.06 eV off for each Cl (a root mean square; 25% of these small enthalpies), within our bar of 0.2 eV, r²SCAN's 28%, DD-PBE0's 24% and HISS's 9%. HSE06's changes between metals were off by 12% of the measured changes, within our bar of 50%. None has dispersion, which would lower these open crystals, so errors may cancel there. HSE06's gap of amorphous InGaZnO₄ is 21% under measured ones, and DD-PBE0's and HISS's are 8 to 9% over."], "members": [{"member": "5.84 g/cm³, cooled at 10 K/ps", "note": "Over 15 of 16 sites, with a standard error of about 0.10. At 1 of the 15 the vacancy is shallow in r²SCAN. Hops were searched at 16 sites, which lets a form settle lower.", "r²SCAN": 0.6, "HSE06": 0.44, "DD-PBE0": 0.05, "HISS": 0.2, "HSE06, relaxed": 0.41}, {"member": "5.53 g/cm³, cooled at 10 K/ps", "note": "Over 5 of 8 sites, with a standard error of about 0.04. Those that have it needn't be typical. Hops were searched at 8 sites, which lets a form settle lower.", "r²SCAN": 0.42, "HSE06": 0.21, "DD-PBE0": -0.23, "HISS": -0.04, "HSE06, relaxed": 0.17}, {"member": "5.24 g/cm³, cooled at 10 K/ps", "note": "Over 7 of 8 sites, with a standard error of about 0.08. Hops were searched at 8 sites, which lets a form settle lower.", "r²SCAN": 0.6, "HSE06": 0.44, "DD-PBE0": -0.03, "HISS": 0.23, "HSE06, relaxed": 0.4}, {"member": "4.75 g/cm³, cooled at 10 K/ps", "note": "Over 5 of 8 sites, with a standard error of about 0.09. Those that have it needn't be typical. Hops were searched at 7 sites, which lets a form settle lower.", "r²SCAN": 0.16, "HSE06": -0.04, "DD-PBE0": -0.55, "HISS": -0.19, "HSE06, relaxed": -0.07}], "agreement": {"margin": 0.14, "all methods": {"on_each_member's_sign": {"agree": 0, "disagree": 2, "too_close_to_tell": 2}, "on_each_pair's_order": {"agree": 5, "disagree": 0, "too_close_to_tell": 1}}, "HSE06 against r²SCAN": {"on_each_member's_sign": {"agree": 3, "disagree": 0, "too_close_to_tell": 1}, "on_each_pair's_order": {"agree": 5, "disagree": 0, "too_close_to_tell": 1}, "mean_difference": -0.182, "mean_absolute_difference_as_percent_of_the_mean_size": 41.0, "mean_absolute_difference_in_changes_between_members_as_percent_of_their_mean_size": 12.7}, "DD-PBE0 against r²SCAN": {"on_each_member's_sign": {"agree": 0, "disagree": 2, "too_close_to_tell": 2}, "on_each_pair's_order": {"agree": 5, "disagree": 0, "too_close_to_tell": 1}, "mean_difference": -0.635, "mean_absolute_difference_as_percent_of_the_mean_size": 142.7, "mean_absolute_difference_in_changes_between_members_as_percent_of_their_mean_size": 33.3}, "HISS against r²SCAN": {"on_each_member's_sign": {"agree": 2, "disagree": 1, "too_close_to_tell": 1}, "on_each_pair's_order": {"agree": 5, "disagree": 0, "too_close_to_tell": 1}, "mean_difference": -0.395, "mean_absolute_difference_as_percent_of_the_mean_size": 88.8, "mean_absolute_difference_in_changes_between_members_as_percent_of_their_mean_size": 24.0}, "HSE06, relaxed against r²SCAN": {"on_each_member's_sign": {"agree": 3, "disagree": 0, "too_close_to_tell": 1}, "on_each_pair's_order": {"agree": 5, "disagree": 0, "too_close_to_tell": 1}, "mean_difference": -0.217, "mean_absolute_difference_as_percent_of_the_mean_size": 48.9, "mean_absolute_difference_in_changes_between_members_as_percent_of_their_mean_size": 14.0}}}, {"quantity": "the mean over sites of the energy of filling the same site's vacancy from ½Cl₂, from charge 0 to +1, with electrons at the conduction edge, in eV", "methods_and_checks": ["Plane-wave PAW DFT in our DFT code, in periodic amorphous cells of about 72 metal atoms that a learned potential quenched and r²SCAN relaxed. r²SCAN found the structures, and the hybrids are single points there. DD-PBE0 has 1/ε∞ of exact exchange, and HISS is a double range-separated hybrid. Each site is an O that was chosen at random, apart from its cell's others. \"HSE06, relaxed\" is no single point, but has each structure converged again in HSE06. At each charge DFT relaxed starting structures about the site. Where a first round of those gave a form of the wanted sort, with an even number of electrons, a learned potential proposed more. The lowest form of that sort was taken, which needn't be the lowest in the cell. Where hops were searched, it then settled, step by step, into any lower minimum that it reaches with its charge kept, either over less than 0.2 eV or, if that minimum is no hop away, by a way no higher than its lowest hop. The film wasn't annealed about it. At +1 it's the ion Cl⁻ at the chosen O's site, or within 2.5 Å of it. At −1, r²SCAN searched for a form that traps two further electrons on metals, of which one lies within 4.2 Å of that site or of the ion. Where there is none, or the level (+1/−1) lies over the conduction edge, it's a shallow donor as far as this search shows, and any such trap is at most metastable. Its starts had the ion at or beside its site, so that form and level are for an ion that has had no time to diffuse away. Parting into a neutral vacancy and a distant ion is often lower, and is estimated apart, where both were calculated. That adds the vacancy's formation energy to that of the added ion that is its cell's lowest in r²SCAN, with no interaction or barrier. Charge 0 wasn't searched, since all three traps of one electron that we tested gave it to the band in a larger cell. A formation energy has the Fermi level at the same method's conduction edge, counts Cl from ½Cl₂ and O from ½O₂ at rest, and has Kumagai and Oba's correction for a charge's images. A level (q/q′) is the Fermi level at which those charges' lowest forms tie. Unless they say otherwise, levels are counted from the same method's conduction edge in the perfect cell, with its atoms at rest, so a positive one is in the band. The valence edge is that cell's highest filled level, and a level under it means that the holes would rather be in the band. Two charges' forms may lie at different places, and what is calculated from both then includes the energy of that move. A site that has no such form, as one that traps nothing, has no value. Two sites that lead to one form count once. The methods share their sites, so they can agree on a difference that is only the sites' scatter. At 30 sites of ten such defects in three compositions, r²SCAN's search was repeated with up to twice the starts and other random shakes. Of their 55 forms, 51 kept their energy within 0.05 eV. The other four differed by 0.3 to 0.5 eV (20 to 35% of r²SCAN's mean gap), two each way, so a search can miss a lower form. The two that fell were among the five traps beside F or Cl, so the level (+1/−1) may well be too high, there by 0.15 eV. In cells four times as large, relaxed again in r²SCAN at the lower cutoff and with no new search, 55 formation energies moved by 0.13 eV, and 39 levels by 0.12 (root mean squares; both about 9% of that gap). Those of charged added O, of two holes and of two trapped electrons moved by up to 0.5. At the same structures, 16 r²SCAN levels differed in VASP by 0.04 eV, and 47 formation energies by 0.08 (root mean squares; 3 and 6% of that gap). At 15 sites this defect's formation energy at +1 was higher there, by 0.13 eV (9%) on average, for a reason that we haven't traced. From each method's conduction edge, 27 two-electron levels of added O, and of N, F or Cl in an O's place, lay on average 0.60 eV higher in r²SCAN than in the RPA with G₀W₀'s edge, and 0.42 higher in HSE06 (20 and 14% of G₀W₀'s gap). DD-PBE0's and HISS's differed from the RPA's by 2 and 4% of it (root mean squares). No energy or level of this defect in an amorphous film was compared with a measurement, so those and their trends with composition are unchecked. In crystals, the enthalpies of making ZnCl₂, GaCl₃ and InCl₃ from their metals' oxides and Cl₂, with O₂ given off, were compared with measured ones, at 298 K and with r²SCAN's harmonic modes. HSE06's were 0.06 eV off for each Cl (a root mean square; 25% of these small enthalpies), within our bar of 0.2 eV, r²SCAN's 28%, DD-PBE0's 24% and HISS's 9%. HSE06's changes between metals were off by 12% of the measured changes, within our bar of 50%. None has dispersion, which would lower these open crystals, so errors may cancel there. HSE06's gap of amorphous InGaZnO₄ is 21% under measured ones, and DD-PBE0's and HISS's are 8 to 9% over."], "members": [{"member": "5.84 g/cm³, cooled at 10 K/ps", "note": "Over 14 of 16 sites, with a standard error of about 0.15. Hops were searched at 16 sites, which lets a form settle lower.", "r²SCAN": -2.37, "HSE06": -1.89, "DD-PBE0": -1.58, "HISS": -1.94, "HSE06, relaxed": -1.86}, {"member": "5.53 g/cm³, cooled at 10 K/ps", "note": "Over 6 of 8 sites, with a standard error of about 0.19. Those that have it needn't be typical. Hops were searched at 8 sites, which lets a form settle lower.", "r²SCAN": -2.18, "HSE06": -1.65, "DD-PBE0": -1.31, "HISS": -1.66, "HSE06, relaxed": -1.6}, {"member": "5.24 g/cm³, cooled at 10 K/ps", "note": "Over 7 of 8 sites, with a standard error of about 0.20. Hops were searched at 8 sites, which lets a form settle lower.", "r²SCAN": -2.64, "HSE06": -2.19, "DD-PBE0": -1.82, "HISS": -2.25, "HSE06, relaxed": -2.15}, {"member": "4.75 g/cm³, cooled at 10 K/ps", "note": "Over 6 of 8 sites, with a standard error of about 0.19. Those that have it needn't be typical. Hops were searched at 7 sites, which lets a form settle lower.", "r²SCAN": -2.26, "HSE06": -1.79, "DD-PBE0": -1.38, "HISS": -1.83, "HSE06, relaxed": -1.77}], "agreement": {"margin": 0.28, "all methods": {"on_each_member's_sign": {"agree": 4, "disagree": 0}, "on_each_pair's_order": {"agree": 2, "disagree": 0, "too_close_to_tell": 4}}, "HSE06 against r²SCAN": {"on_each_member's_sign": {"agree": 4, "disagree": 0}, "on_each_pair's_order": {"agree": 2, "disagree": 0, "too_close_to_tell": 4}, "mean_difference": 0.483, "mean_absolute_difference_as_percent_of_the_mean_size": 20.4, "mean_absolute_difference_in_changes_between_members_as_percent_of_their_mean_size": null}, "DD-PBE0 against r²SCAN": {"on_each_member's_sign": {"agree": 4, "disagree": 0}, "on_each_pair's_order": {"agree": 2, "disagree": 0, "too_close_to_tell": 4}, "mean_difference": 0.84, "mean_absolute_difference_as_percent_of_the_mean_size": 35.6, "mean_absolute_difference_in_changes_between_members_as_percent_of_their_mean_size": null}, "HISS against r²SCAN": {"on_each_member's_sign": {"agree": 4, "disagree": 0}, "on_each_pair's_order": {"agree": 2, "disagree": 0, "too_close_to_tell": 4}, "mean_difference": 0.443, "mean_absolute_difference_as_percent_of_the_mean_size": 18.7, "mean_absolute_difference_in_changes_between_members_as_percent_of_their_mean_size": null}, "HSE06, relaxed against r²SCAN": {"on_each_member's_sign": {"agree": 4, "disagree": 0}, "on_each_pair's_order": {"agree": 2, "disagree": 0, "too_close_to_tell": 4}, "mean_difference": 0.518, "mean_absolute_difference_as_percent_of_the_mean_size": 21.9, "mean_absolute_difference_in_changes_between_members_as_percent_of_their_mean_size": null}}}, {"quantity": "the mean over sites of the energy of filling the same site's vacancy from ½Cl₂, from charge +2 to +1, with electrons at the conduction edge, in eV", "methods_and_checks": ["Plane-wave PAW DFT in our DFT code, in periodic amorphous cells of about 72 metal atoms that a learned potential quenched and r²SCAN relaxed. r²SCAN found the structures, and the hybrids are single points there. DD-PBE0 has 1/ε∞ of exact exchange, and HISS is a double range-separated hybrid. Each site is an O that was chosen at random, apart from its cell's others. \"HSE06, relaxed\" is no single point, but has each structure converged again in HSE06. At each charge DFT relaxed starting structures about the site. Where a first round of those gave a form of the wanted sort, with an even number of electrons, a learned potential proposed more. The lowest form of that sort was taken, which needn't be the lowest in the cell. Where hops were searched, it then settled, step by step, into any lower minimum that it reaches with its charge kept, either over less than 0.2 eV or, if that minimum is no hop away, by a way no higher than its lowest hop. The film wasn't annealed about it. At +1 it's the ion Cl⁻ at the chosen O's site, or within 2.5 Å of it. At −1, r²SCAN searched for a form that traps two further electrons on metals, of which one lies within 4.2 Å of that site or of the ion. Where there is none, or the level (+1/−1) lies over the conduction edge, it's a shallow donor as far as this search shows, and any such trap is at most metastable. Its starts had the ion at or beside its site, so that form and level are for an ion that has had no time to diffuse away. Parting into a neutral vacancy and a distant ion is often lower, and is estimated apart, where both were calculated. That adds the vacancy's formation energy to that of the added ion that is its cell's lowest in r²SCAN, with no interaction or barrier. Charge 0 wasn't searched, since all three traps of one electron that we tested gave it to the band in a larger cell. A formation energy has the Fermi level at the same method's conduction edge, counts Cl from ½Cl₂ and O from ½O₂ at rest, and has Kumagai and Oba's correction for a charge's images. A level (q/q′) is the Fermi level at which those charges' lowest forms tie. Unless they say otherwise, levels are counted from the same method's conduction edge in the perfect cell, with its atoms at rest, so a positive one is in the band. The valence edge is that cell's highest filled level, and a level under it means that the holes would rather be in the band. Two charges' forms may lie at different places, and what is calculated from both then includes the energy of that move. A site that has no such form, as one that traps nothing, has no value. Two sites that lead to one form count once. The methods share their sites, so they can agree on a difference that is only the sites' scatter. At 30 sites of ten such defects in three compositions, r²SCAN's search was repeated with up to twice the starts and other random shakes. Of their 55 forms, 51 kept their energy within 0.05 eV. The other four differed by 0.3 to 0.5 eV (20 to 35% of r²SCAN's mean gap), two each way, so a search can miss a lower form. The two that fell were among the five traps beside F or Cl, so the level (+1/−1) may well be too high, there by 0.15 eV. In cells four times as large, relaxed again in r²SCAN at the lower cutoff and with no new search, 55 formation energies moved by 0.13 eV, and 39 levels by 0.12 (root mean squares; both about 9% of that gap). Those of charged added O, of two holes and of two trapped electrons moved by up to 0.5. At the same structures, 16 r²SCAN levels differed in VASP by 0.04 eV, and 47 formation energies by 0.08 (root mean squares; 3 and 6% of that gap). At 15 sites this defect's formation energy at +1 was higher there, by 0.13 eV (9%) on average, for a reason that we haven't traced. From each method's conduction edge, 27 two-electron levels of added O, and of N, F or Cl in an O's place, lay on average 0.60 eV higher in r²SCAN than in the RPA with G₀W₀'s edge, and 0.42 higher in HSE06 (20 and 14% of G₀W₀'s gap). DD-PBE0's and HISS's differed from the RPA's by 2 and 4% of it (root mean squares). No energy or level of this defect in an amorphous film was compared with a measurement, so those and their trends with composition are unchecked. In crystals, the enthalpies of making ZnCl₂, GaCl₃ and InCl₃ from their metals' oxides and Cl₂, with O₂ given off, were compared with measured ones, at 298 K and with r²SCAN's harmonic modes. HSE06's were 0.06 eV off for each Cl (a root mean square; 25% of these small enthalpies), within our bar of 0.2 eV, r²SCAN's 28%, DD-PBE0's 24% and HISS's 9%. HSE06's changes between metals were off by 12% of the measured changes, within our bar of 50%. None has dispersion, which would lower these open crystals, so errors may cancel there. HSE06's gap of amorphous InGaZnO₄ is 21% under measured ones, and DD-PBE0's and HISS's are 8 to 9% over."], "members": [{"member": "5.84 g/cm³, cooled at 10 K/ps", "note": "Over 14 of 16 sites, with a standard error of about 0.16. Hops were searched at 16 sites, which lets a form settle lower.", "r²SCAN": -2.04, "HSE06": -1.96, "DD-PBE0": -2.43, "HISS": -2.64, "HSE06, relaxed": -1.99}, {"member": "5.53 g/cm³, cooled at 10 K/ps", "note": "Over 6 of 8 sites, with a standard error of about 0.26. Those that have it needn't be typical. Hops were searched at 8 sites, which lets a form settle lower.", "r²SCAN": -1.93, "HSE06": -1.88, "DD-PBE0": -2.44, "HISS": -2.52, "HSE06, relaxed": -1.91}, {"member": "5.24 g/cm³, cooled at 10 K/ps", "note": "Over 7 of 8 sites, with a standard error of about 0.19. Hops were searched at 8 sites, which lets a form settle lower.", "r²SCAN": -2.85, "HSE06": -2.79, "DD-PBE0": -3.42, "HISS": -3.41, "HSE06, relaxed": -2.83}, {"member": "4.75 g/cm³, cooled at 10 K/ps", "note": "Over 6 of 8 sites, with a standard error of about 0.33. Those that have it needn't be typical. Hops were searched at 7 sites, which lets a form settle lower.", "r²SCAN": -2.7, "HSE06": -2.65, "DD-PBE0": -3.42, "HISS": -3.21, "HSE06, relaxed": -2.68}], "agreement": {"margin": 0.46, "all methods": {"on_each_member's_sign": {"agree": 4, "disagree": 0}, "on_each_pair's_order": {"agree": 4, "disagree": 0, "too_close_to_tell": 2}}, "HSE06 against r²SCAN": {"on_each_member's_sign": {"agree": 4, "disagree": 0}, "on_each_pair's_order": {"agree": 4, "disagree": 0, "too_close_to_tell": 2}, "mean_difference": 0.06, "mean_absolute_difference_as_percent_of_the_mean_size": 2.5, "mean_absolute_difference_in_changes_between_members_as_percent_of_their_mean_size": 2.9}, "DD-PBE0 against r²SCAN": {"on_each_member's_sign": {"agree": 4, "disagree": 0}, "on_each_pair's_order": {"agree": 4, "disagree": 0, "too_close_to_tell": 2}, "mean_difference": -0.547, "mean_absolute_difference_as_percent_of_the_mean_size": 23.0, "mean_absolute_difference_in_changes_between_members_as_percent_of_their_mean_size": 30.7}, "HISS against r²SCAN": {"on_each_member's_sign": {"agree": 4, "disagree": 0}, "on_each_pair's_order": {"agree": 4, "disagree": 0, "too_close_to_tell": 2}, "mean_difference": -0.565, "mean_absolute_difference_as_percent_of_the_mean_size": 23.7, "mean_absolute_difference_in_changes_between_members_as_percent_of_their_mean_size": 8.8}, "HSE06, relaxed against r²SCAN": {"on_each_member's_sign": {"agree": 4, "disagree": 0}, "on_each_pair's_order": {"agree": 4, "disagree": 0, "too_close_to_tell": 2}, "mean_difference": 0.0275, "mean_absolute_difference_as_percent_of_the_mean_size": 1.2, "mean_absolute_difference_in_changes_between_members_as_percent_of_their_mean_size": 2.6}}}]}